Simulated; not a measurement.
{"formula": "CaGe2O5", "space_group": "Pbam", "property": "point defect", "of": {"defect": "Ge on Ca's site"}, "method": {"name": "HSE06 supercell at one k-point, with the atoms held where r²SCAN left them after a search in PBEsol, and corrected for its size", "program": "VASP 6.6.1, with our DFT code for the band gap and the permittivities, and pydefect 0.10.1 for the correction", "known_error": "This sort of defect wasn't checked systematically, but donors' levels deeper than 0.1 eV were 0.3 eV from measured ones on average, and anion vacancies' 0.5 eV."}, "notes": ["Charges from +2 to 0 were calculated, in a supercell of 128 atoms whose images lie 11.4 Å apart. There, at one mean-value k-point, away from Γ, VASP relaxed nine defect structures with PBEsol, and then, with r²SCAN, the best at each charge that the defect held. A relaxation stops, often at its first step in the second functional, once it is predicted to gain under 4 meV more in the first or 8 meV in the second, and that gain is counted. One that runs out of steps may have up to 50 meV left. The size correction (after Kumagai and Oba) uses a static permittivity of 9.2 to 10.8 by axis.", "The remaining notes are on the crystal's structure and ground state.", "The measured crystal that matches it was made under high pressure, and may be only metastable at normal pressure.", "The gap in r²SCAN is typically 20 to 30% too narrow, by our tests."], "caution": "Some of these results are doubtful; see the notes after them.", "structure": {"cell": {"a": 7.314, "b": 8.294, "c": 5.722}, "sites": [["Ca", "4g", 0.1352, 0.3337, 0], ["Ge", "4e", 0, 0, 0.2466], ["Ge", "4h", 0.1086, 0.6458, 0.5], ["O", "4f", 0, 0.5, 0.2918], ["O", "4g", 0.1573, 0.0552, 0], ["O", "4h", 0.1567, 0.0719, 0.5], ["O", "8i", 0.1057, 0.7926, 0.2602]], "relaxed_in": "r²SCAN", "starting_structure": "a measured one from the Crystallography Open Database"}, "values": {"host_band_gap_eV": 4.88, "stable_charges": null, "transition_levels": [{"charges": "+2/0", "above_valence_band_eV": 2.94, "below_conduction_band_eV": 1.94}]}, "ground_state": {"method": "r²SCAN", "program": "our DFT code", "energy_above_hull_meV_per_atom": 0, "magnetic_order": "none"}, "notes_on_the_results": {"notes": ["VASP then ran HSE06 on three of the defect's structures and on the perfect cell, with the atoms held. Those are the states that were stable in r²SCAN or might become so, and the hybrid hasn't tested any other charge. The valence-band top is the perfect cell's highest level, moved by r²SCAN's step from its k-point to the true top, and the gap of 4.9 eV is HSE06's by our DFT code.", "The study in r²SCAN has these doubts. A separate search, for the crystal's doping limits, found this defect lower, with a formation energy at the valence-band top of −4.91 eV at a charge of +3. So which charges are stable isn't settled, nor is any level or energy that this undercuts. The hybrid ran only on its structures, so a level beside a charge of +3 isn't settled here either.", "As the Fermi level rises through the gap, the defect's charge seems to go from +2 to 0. (+2/0) lies 2.94 eV above the valence-band top and 1.94 eV below the conduction-band bottom. It takes more than one electron at once (negative U), and there the charge +1 lies 0.43 eV higher. No negative state was found to be stable in the gap.", "Counting from the valence-band top, the study from r²SCAN's energies, in the same gap, has (+2/0) at 2.98 eV.", "At a charge of +2, it has 6 O at 1.94 to 2.02 Å, where Ca had 8 O at 2.32 to 2.53 Å (of which 2 O are now 3.25 Å away), and lies 0.4 Å off the site. At a charge of 0, it has 6 O at 2.22 to 2.49 Å, where Ca had 8 O at 2.32 to 2.53 Å (of which 2 O are now 2.82 Å away).", "No run was made at a negative charge, since the search stops where PBEsol shows no level of the defect's own for more electrons, so such a state isn't ruled out.", "Places off the site weren't searched at a charge of +2, and so small an ion may lie lower at one. Only the nearest neighbours are listed, so longer bonds may be left out.", "HSE06 often makes so wide a gap too narrow, by a few tenths of an eV or, in the widest, by over 2 eV, so levels may lie further from one edge or both than is given, and one just inside the true gap may be missed."]}, "run_times": {"this_property": ["Our DFT code, r²SCAN single point (32 atoms, 24 k-points): 15 s on 4 vCPUs (AMD EPYC).", "Our DFT code, HSE06 single point with band energies (32 atoms, 16 k-points, bands at 1 k-point): 75 s on 16 vCPUs (AMD EPYC).", "Our DFT code, r²SCAN single point with band energies (32 atoms, 60 k-points, bands at 4 k-points): 20 s on 4 vCPUs (AMD EPYC).", "Our DFT code, r²SCAN DFPT Γ-point phonons, permittivity and Born charges with their ground state (32 atoms, 24 k-points, further k-points of its own for the field's response): 90 s on 16 vCPUs (AMD EPYC).", "pydefect, finite-size charge corrections, 8 runs: 2 to 4 s each on 4 vCPUs, summing to 22 s.", "Its runs, timed or not, include those on the perfect crystal, and the semilocal search for the defect's structures."]}}